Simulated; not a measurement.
{"material": "Ru₂Si on ZnTe(110)", "family": "semiconductors under one contact", "design": {"semiconductor": "ZnTe", "face": "(110)", "contact": "Ru2Si"}, "name": "Ru₂Si on ZnTe(110)", "semiconductor": "ZnTe", "semiconductor_face": "(110)", "contact": "Ru2Si", "contact_structure": "Co₂Si type", "contact_space_group": "Pnma", "spin": "none, so any magnetic order is left out", "terminating_element": null, "segregated_element": null, "method": "Periodic cells of alternating semiconductor and contact, each with two interfaces and its own orientation of the contact, which takes the strain. The learned potential PET-MAD chose each cell's endings and arrangement. Our DFT code then relaxed all but the semiconductor's middle in r²SCAN (PAW, 480 eV). A barrier joins r²SCAN's Fermi level to the bulk's HSE06 band edges through the electrostatic potential in that middle, with spin–orbit coupling in the valence edge. It and the interface energy are means of the cell's two interfaces. The interface energy is against the bulk semiconductor and the strained contact, whose strain energy is the learned potential's, at the chemical potentials given, which are in the middle of any range that is left free, and against the pure element for any added atoms. That with no reservoir has each cell at the potentials that favour it least, of those that the two crystals allow. A relaxation has settled once its forces are under 0.12 eV/Å and the next step promises under 0.03 eV, or once they are under 0.35 eV/Å and two steps have gained under 0.03 eV.", "check_against_measurements": {"summary": "The calculated electron barriers were compared with 84 published values, for cleanly laid metals and a few silicides on 16 semiconductors, and their difference between two semiconductors under one contact was 0.42 eV off (root mean square), or 0.38 eV without two partly finished cases. Diamond, SiC, GaN and ZnO were then set aside, as their barriers had been 0.6 to 1.2 eV off in separate checks of changing the contact, and on the other eleven it was 0.30 eV off, against 0.58 eV for predicting none, with barriers that were 0.16 eV too low on average, and nearly 0.4 eV on ZnS, ZnTe and CdTe. The difference between two contacts on one III–V crystal was worse than predicting none, and so was that between two nitrides or other such compounds on Si or Ge. On Ge, counting a later comparison, six of the seven contacts that were calculated under 0.35 eV measure 0.49 to 0.60. The ordered alloys, InAs, GaSb, AlSb, AlP, BP, BAs, BeTe, CdSe, the polar faces of CdS, compound contacts on any of these but Si and Ge, hole barriers, interface energies and the effect of changing the face are unchecked.", "properties": {"electron barrier": {"bar": "missed, with an error in a change of 0.42 eV, against a bar of 0.40 and 1.50 for predicting no change, once two partly finished cases are counted", "least_change_taken_as_resolved": "0.45 eV"}}, "failed": {"a barrier's change between two contacts on one III–V crystal": "an error in a change of 0.22 eV, against a bar of 0.40 and 0.17 for predicting no change", "a barrier's change between two nitrides or other such compounds on Si or Ge": "an error in a change of 0.36 eV, against a bar of 0.40 and 0.26 for predicting no change"}}, "notes": ["every interface is clean and at 0 K; the search lets the outer 3 to 4 Å of each crystal mix, which for a reactive metal can take up most or all of the contact, as that may be only 11 Å thick", "the search is short and can miss the lowest arrangement, and the barriers have no image lowering or band bending", "the k-mesh is shifted to leave out the zone's centre, so states at a band's very edge aren't sampled; a negative barrier means that the Fermi level lies in the band, and its size is rough", "VASP supplied the band edges' small steps from the k-mesh to the true extrema, and the spin–orbit shift"], "electron_barrier_eV": 1.13, "hole_barrier_eV": 0.83, "hse06_band_gap_eV": 1.96, "interface_energy_J_per_m2": 1.42, "interface_energy_with_no_reservoir_J_per_m2": 1.6, "values_are": "means over the cells", "cells_without_a_result": 0, "barrier_standard_error_eV": 0.12, "barrier_standard_error_is": "from the difference between a cell's two interfaces", "chemical_potentials_against_the_elements_eV": {"Zn": -0.57, "Te": -0.57, "Ru": -0.3, "Si": -0.6}, "cells": [{"contact_face": "(010)", "contact_strains_percent": [1.3, 0.6], "area_angstrom2": 79.3, "formula": "Ru55Si28Te39Zn39", "electron_barrier_eV": 1.23, "hole_barrier_eV": 0.73, "interface_energy_J_per_m2": 1.46, "rough_electron_barriers_at_the_semiconductors_upper_and_lower_faces_from_the_field_in_its_middle_eV": [0.98, 1.48], "k_mesh": [4, 4, 1], "largest_force_eV_per_angstrom": 0.056, "relaxation_settled": true, "thickest_mixed_layer_angstrom": 0.0, "contact_atoms": 83, "contact_atoms_over_3.6_angstrom_from_the_semiconductors": 56, "structure_from_the_learned_potential": {"lattice_angstrom": [[4.324, 6.115, 0.0], [-8.647, 6.115, 0.0], [-0.039, -0.006, 42.195]], "species": ["Ru", "Ru", "Ru", "Ru", "Ru", "Ru", "Ru", "Si", "Si", "Si", "Ru", "Si", "Ru", "Si", "Si", "Si", "Si", "Ru", "Ru", "Ru", "Ru", "Ru", "Ru", "Ru", "Zn", "Zn", "Zn", "Zn", "Te", "Te", "Te", "Te", "Te", "Te", "Zn", "Zn", "Te", "Zn", "Te", "Zn", "Te", "Zn", "Zn", "Te", "Zn", "Te", "Te", "Zn", "Te", "Te", "Te", "Zn", "Zn", "Zn", "Te", "Te", "Te", "Zn", "Zn", "Zn", "Te", "Te", "Te", "Zn", "Zn", "Zn", "Te", "Te", "Te", "Zn", "Zn", "Zn", "Te", "Te", "Te", "Zn", "Zn", "Zn", "Te", "Te", "Te", "Zn", "Zn", "Zn", "Te", "Te", "Zn", "Zn", "Te", "Zn", "Zn", "Zn", "Zn", "Te", "Te", "Te", "Te", "Te", "Te", "Zn", "Zn", "Ru", "Zn", "Ru", "Ru", "Ru", "Ru", "Ru", "Ru", "Si", "Si", "Si", "Si", "Si", "Si", "Si", "Ru", "Si", "Ru", "Ru", "Ru", "Ru", "Ru", "Ru", "Ru", "Si", "Si", "Ru", "Ru", "Ru", "Ru", "Si", "Si", "Ru", "Ru", "Ru", "Ru", "Ru", "Ru", "Si", "Si", "Ru", "Ru", "Ru", "Ru", "Si", "Si", "Ru", "Ru", "Si", "Si", "Ru", "Ru", "Ru", "Ru", "Si", "Si", "Ru", "Ru", "Ru", "Ru"], "cartesian_positions_angstrom": [[-2.495, 8.968, -18.348], [-0.006, 7.996, -18.275], [-5.824, 5.472, -18.225], [1.932, 6.126, -18.18], [-4.283, 11.077, -18.158], [2.182, 3.326, -18.142], [-2.086, 5.942, -18.158], [0.41, 1.37, -18.15], [-4.67, 7.776, -18.136], [-0.036, 4.727, -18.099], [-1.609, 2.773, -18.086], [-3.778, 4.244, -18.057], [-6.577, 7.464, -16.392], [-2.178, 7.509, -16.394], [-7.112, 5.126, -16.286], [1.416, 8.042, -16.278], [2.294, 4.684, -16.241], [-0.13, 6.238, -16.173], [-4.213, 6.236, -16.214], [0.25, 3.391, -16.071], [-0.74, 0.724, -16.094], [-0.923, 9.627, -16.134], [-4.069, 9.143, -16.08], [-2.404, 4.263, -15.81], [-5.145, 7.745, -14.258], [0.849, 1.486, -14.205], [-1.642, 2.336, -14.176], [-2.417, 8.807, -14.142], [-4.855, 10.967, -14.131], [-0.431, 4.873, -14.024], [-4.244, 4.708, -14.028], [-6.48, 7.643, -11.909], [2.276, 7.548, -11.811], [-2.198, 7.708, -11.805], [0.032, 6.319, -11.632], [-4.344, 6.161, -11.63], [-4.311, 10.853, -9.892], [-2.156, 3.033, -9.735], [0.003, 4.566, -9.705], [-6.359, 9.293, -9.683], [-4.33, 4.54, -9.633], [-2.297, 9.294, -9.587], [-4.32, 12.159, -7.63], [-6.505, 7.658, -7.589], [0.02, 6.123, -7.547], [2.18, 7.638, -7.559], [-2.159, 7.632, -7.553], [-4.344, 6.152, -7.521], [-4.324, 4.586, -5.405], [-4.324, 10.701, -5.405], [0.0, 4.586, -5.405], [-2.162, 9.172, -5.405], [-6.486, 9.172, -5.405], [-2.162, 3.057, -5.405], [-2.162, 7.643, -3.243], [-6.486, 7.643, -3.243], [-2.162, 1.529, -3.243], [-4.324, 6.115, -3.243], [-8.647, 6.115, -3.243], [0.0, 6.115, -3.243], [-4.324, 4.586, -1.081], [-4.324, 10.701, -1.081], [0.0, 4.586, -1.081], [-2.162, 9.172, -1.081], [-6.486, 9.172, -1.081], [-2.162, 3.057, -1.081], [-2.162, 7.643, 1.081], [-6.486, 7.643, 1.081], [-2.162, 1.529, 1.081], [-4.324, 6.115, 1.081], [-8.647, 6.115, 1.081], [0.0, 6.115, 1.081], [-4.324, 4.586, 3.243], [-4.324, 10.701, 3.243], [0.0, 4.586, 3.243], [-2.162, 9.172, 3.243], [-6.486, 9.172, 3.243], [-2.162, 3.057, 3.243], [-2.162, 7.643, 5.405], [-6.486, 7.643, 5.405], [-2.162, 1.529, 5.405], [-4.324, 6.115, 5.405], [-8.647, 6.115, 5.405], [0.0, 6.115, 5.405], [-4.346, 10.663, 7.52], [-4.323, 4.537, 7.521], [-2.192, 9.178, 7.548], [-2.127, 3.069, 7.563], [0.018, 4.598, 7.591], [-6.489, 9.093, 7.621], [-4.374, 6.239, 9.472], [-8.507, 6.148, 9.57], [0.002, 6.237, 9.652], [-2.112, 1.555, 9.754], [-2.204, 7.733, 9.801], [-6.471, 7.725, 9.866], [-5.045, 10.938, 11.753], [-4.166, 4.821, 11.917], [-0.345, 4.677, 11.959], [-3.586, 8.134, 12.082], [-1.229, 2.024, 12.229], [-2.354, 4.303, 13.76], [-6.514, 7.619, 13.813], [3.758, 6.38, 13.974], [-4.51, 9.559, 13.981], [-4.14, 6.473, 13.949], [-5.112, 3.711, 14.044], [0.181, 3.229, 14.11], [-0.081, 6.07, 14.109], [1.388, 8.021, 14.112], [-1.995, 7.633, 14.141], [-2.819, 11.147, 14.253], [2.081, 4.646, 14.246], [-3.752, 4.204, 15.967], [-4.55, 7.821, 15.983], [0.47, 1.376, 15.997], [-1.674, 2.554, 15.997], [-0.295, 4.697, 16.051], [-2.263, 6.187, 16.022], [-5.736, 5.594, 16.048], [-2.488, 9.085, 16.058], [-0.055, 7.954, 16.089], [1.864, 6.044, 16.149], [2.217, 3.197, 16.126], [-4.264, 11.102, 16.254], [2.399, 4.619, 18.052], [-2.068, 7.696, 18.006], [-6.661, 7.392, 18.007], [-2.336, 4.324, 18.063], [-4.447, 9.067, 18.088], [-0.22, 6.077, 18.053], [-2.8, 11.063, 18.103], [1.422, 7.992, 18.041], [-0.724, 0.77, 18.052], [-5.062, 3.735, 18.042], [0.181, 3.314, 18.024], [-4.155, 6.348, 18.117], [-2.462, 9.065, 20.096], [1.819, 5.985, 19.974], [0.611, 1.251, 20.058], [-3.814, 4.442, 19.986], [-5.954, 5.612, 20.103], [-1.556, 2.45, 20.028], [-4.341, 11.056, 20.022], [0.035, 8.017, 20.047], [-4.61, 7.732, 20.088], [-0.342, 4.618, 20.027], [2.134, 3.203, 20.032], [-2.129, 6.324, 20.016], [2.24, 4.689, 22.01], [-1.89, 7.6, 22.026], [-6.668, 7.389, 22.127], [-2.322, 4.363, 21.872], [-4.599, 9.186, 22.033], [-0.09, 6.015, 22.004], [-2.912, 10.991, 22.028], [1.469, 8.059, 22.047], [-0.749, 0.704, 22.022], [-4.996, 3.784, 22.003], [0.178, 3.278, 22.039], [-4.111, 6.416, 22.072]]}, "structure_relaxed_in_r2scan": {"lattice_angstrom": [[4.324, 6.115, 0.0], [-8.647, 6.115, 0.0], [-0.031, 0.04, 42.172]], "species": ["Ru", "Ru", "Ru", "Ru", "Ru", "Ru", "Ru", "Si", "Si", "Si", "Ru", "Si", "Ru", "Si", "Si", "Si", "Si", "Ru", "Ru", "Ru", "Ru", "Ru", "Ru", "Ru", "Zn", "Zn", "Zn", "Zn", "Te", "Te", "Te", "Te", "Te", "Te", "Zn", "Zn", "Te", "Zn", "Te", "Zn", "Te", "Zn", "Zn", "Te", "Zn", "Te", "Te", "Zn", "Te", "Te", "Te", "Zn", "Zn", "Zn", "Te", "Te", "Te", "Zn", "Zn", "Zn", "Te", "Te", "Te", "Zn", "Zn", "Zn", "Te", "Te", "Te", "Zn", "Zn", "Zn", "Te", "Te", "Te", "Zn", "Zn", "Zn", "Te", "Te", "Te", "Zn", "Zn", "Zn", "Te", "Te", "Zn", "Zn", "Te", "Zn", "Zn", "Zn", "Zn", "Te", "Te", "Te", "Te", "Te", "Te", "Zn", "Zn", "Ru", "Zn", "Ru", "Ru", "Ru", "Ru", "Ru", "Ru", "Si", "Si", "Si", "Si", "Si", "Si", "Si", "Ru", "Si", "Ru", "Ru", "Ru", "Ru", "Ru", "Ru", "Ru", "Si", "Si", "Ru", "Ru", "Ru", "Ru", "Si", "Si", "Ru", "Ru", "Ru", "Ru", "Ru", "Ru", "Si", "Si", "Ru", "Ru", "Ru", "Ru", "Si", "Si", "Ru", "Ru", "Si", "Si", "Ru", "Ru", "Ru", "Ru", "Si", "Si", "Ru", "Ru", "Ru", "Ru"], "cartesian_positions_angstrom": [[-2.444, 8.993, -18.302], [0.037, 7.978, -18.263], [-5.805, 5.472, -18.252], [1.941, 6.079, -18.192], [-4.28, 11.034, -18.186], [2.179, 3.3, -18.237], [-2.111, 6.042, -18.132], [0.43, 1.299, -18.128], [-4.619, 7.755, -18.135], [-0.09, 4.717, -18.118], [-1.567, 2.659, -18.11], [-3.745, 4.239, -18.072], [-6.569, 7.46, -16.413], [-2.172, 7.521, -16.326], [-7.06, 5.124, -16.315], [1.43, 8.07, -16.268], [2.408, 4.543, -16.266], [-0.095, 6.251, -16.188], [-4.208, 6.231, -16.214], [0.27, 3.393, -16.118], [-0.807, 0.632, -16.081], [-0.862, 9.584, -16.099], [-4.093, 9.195, -16.085], [-2.364, 4.264, -15.808], [-5.16, 7.776, -14.263], [0.86, 1.34, -14.243], [-1.583, 2.27, -14.182], [-2.48, 8.936, -14.117], [-4.848, 10.933, -13.994], [-0.398, 4.831, -14.06], [-4.185, 4.753, -14.031], [-6.473, 7.633, -11.923], [2.272, 7.545, -11.795], [-2.213, 7.736, -11.817], [0.01, 6.351, -11.647], [-4.334, 6.176, -11.598], [-4.311, 10.86, -9.888], [-2.163, 3.041, -9.742], [-0.001, 4.575, -9.722], [-6.358, 9.3, -9.708], [-4.337, 4.539, -9.616], [-2.307, 9.289, -9.586], [-4.322, 12.16, -7.634], [-6.511, 7.669, -7.596], [0.024, 6.12, -7.563], [2.181, 7.641, -7.559], [-2.158, 7.631, -7.547], [-4.352, 6.164, -7.523], [-4.324, 4.586, -5.405], [-4.324, 10.701, -5.405], [0.0, 4.586, -5.405], [-2.162, 9.172, -5.405], [-6.486, 9.172, -5.405], [-2.162, 3.057, -5.405], [-2.162, 7.643, -3.243], [-6.486, 7.643, -3.243], [-2.162, 1.529, -3.243], [-4.324, 6.115, -3.243], [-8.647, 6.115, -3.243], [0.0, 6.115, -3.243], [-4.324, 4.586, -1.081], [-4.324, 10.701, -1.081], [0.0, 4.586, -1.081], [-2.162, 9.172, -1.081], [-6.486, 9.172, -1.081], [-2.162, 3.057, -1.081], [-2.162, 7.643, 1.081], [-6.486, 7.643, 1.081], [-2.162, 1.529, 1.081], [-4.324, 6.115, 1.081], [-8.647, 6.115, 1.081], [0.0, 6.115, 1.081], [-4.324, 4.586, 3.243], [-4.324, 10.701, 3.243], [0.0, 4.586, 3.243], [-2.162, 9.172, 3.243], [-6.486, 9.172, 3.243], [-2.162, 3.057, 3.243], [-2.162, 7.643, 5.405], [-6.486, 7.643, 5.405], [-2.162, 1.529, 5.405], [-4.324, 6.115, 5.405], [-8.647, 6.115, 5.405], [0.0, 6.115, 5.405], [-4.323, 10.694, 7.536], [-4.331, 4.488, 7.488], [-2.221, 9.134, 7.583], [-2.104, 3.065, 7.568], [0.034, 4.608, 7.598], [-6.462, 9.115, 7.626], [-4.326, 6.194, 9.402], [-8.51, 6.196, 9.586], [-0.012, 6.27, 9.65], [-2.105, 1.583, 9.77], [-2.238, 7.738, 9.845], [-6.402, 7.716, 9.863], [-5.013, 10.961, 11.749], [-4.259, 4.726, 11.902], [-0.45, 4.799, 11.98], [-4.076, 7.99, 11.942], [-1.242, 2.098, 12.276], [-2.469, 4.265, 13.765], [-6.518, 7.849, 13.652], [3.837, 6.414, 13.932], [-4.205, 9.529, 13.98], [-4.367, 6.409, 13.919], [-5.228, 3.614, 14.053], [0.184, 3.402, 14.086], [-0.318, 6.302, 14.064], [1.338, 7.98, 14.092], [-2.315, 7.711, 14.086], [-2.686, 11.387, 14.196], [2.251, 4.559, 14.162], [-3.769, 4.208, 15.937], [-4.508, 7.812, 15.986], [0.513, 1.424, 15.974], [-1.667, 2.552, 15.957], [-0.355, 4.8, 15.972], [-2.354, 6.248, 15.972], [-5.756, 5.593, 16.139], [-2.458, 9.112, 16.15], [-0.047, 7.974, 16.133], [1.877, 6.056, 15.976], [2.253, 3.19, 16.053], [-4.242, 11.113, 16.206], [2.301, 4.673, 17.958], [-2.03, 7.685, 18.019], [-6.662, 7.44, 18.053], [-2.337, 4.384, 17.995], [-4.499, 9.118, 18.073], [-0.161, 6.077, 17.986], [-2.835, 11.068, 18.096], [1.452, 8.046, 18.026], [-0.721, 0.764, 17.98], [-5.01, 3.775, 18.061], [0.146, 3.332, 17.951], [-4.162, 6.393, 18.14], [-2.475, 9.037, 20.047], [1.862, 6.053, 19.952], [0.569, 1.289, 20.017], [-3.727, 4.431, 19.993], [-5.939, 5.556, 20.064], [-1.584, 2.535, 19.992], [-4.32, 11.07, 20.026], [0.036, 8.033, 20.008], [-4.71, 7.75, 20.066], [-0.226, 4.652, 19.984], [2.126, 3.31, 19.994], [-2.061, 6.29, 20.005], [2.302, 4.748, 21.964], [-1.969, 7.627, 22.024], [-6.677, 7.431, 22.034], [-2.319, 4.41, 21.945], [-4.553, 9.15, 22.014], [-0.098, 6.067, 21.995], [-2.892, 11.027, 22.008], [1.461, 8.101, 22.0], [-0.743, 0.774, 22.008], [-4.981, 3.774, 21.97], [0.17, 3.345, 22.0], [-4.141, 6.4, 21.996]]}}, {"contact_face": "(001)", "contact_strains_percent": [0.6, -6.5], "area_angstrom2": 79.3, "formula": "Ru71Si40Te42Zn41", "electron_barrier_eV": 1.02, "hole_barrier_eV": 0.94, "interface_energy_J_per_m2": 1.39, "k_mesh": [4, 4, 1], "largest_force_eV_per_angstrom": 0.117, "relaxation_settled": true, "thickest_mixed_layer_angstrom": 0.0, "contact_atoms": 111, "contact_atoms_over_3.6_angstrom_from_the_semiconductors": 84, "structure_from_the_learned_potential": {"lattice_angstrom": [[4.324, 6.115, 0.0], [-8.647, 6.115, 0.0], [1.113, -4.924, 48.504]], "species": ["Ru", "Ru", "Ru", "Ru", "Ru", "Ru", "Ru", "Ru", "Si", "Si", "Si", "Si", "Ru", "Ru", "Ru", "Ru", "Ru", "Ru", "Ru", "Ru", "Si", "Si", "Si", "Si", "Zn", "Zn", "Te", "Te", "Zn", "Te", "Te", "Te", "Zn", "Zn", "Te", "Zn", "Zn", "Te", "Zn", "Te", "Te", "Zn", "Te", "Te", "Zn", "Zn", "Te", "Zn", "Te", "Te", "Te", "Zn", "Zn", "Zn", "Te", "Te", "Te", "Zn", "Zn", "Zn", "Te", "Te", "Te", "Zn", "Zn", "Zn", "Te", "Te", "Te", "Zn", "Zn", "Zn", "Te", "Te", "Te", "Zn", "Zn", "Zn", "Te", "Te", "Te", "Zn", "Zn", "Zn", "Zn", "Te", "Zn", "Zn", "Te", "Te", "Te", "Te", "Zn", "Zn", "Zn", "Te", "Zn", "Zn", "Zn", "Te", "Te", "Te", "Te", "Te", "Te", "Zn", "Zn", "Si", "Si", "Si", "Ru", "Si", "Ru", "Ru", "Ru", "Ru", "Ru", "Ru", "Si", "Si", "Si", "Si", "Ru", "Ru", "Ru", "Ru", "Ru", "Ru", "Ru", "Ru", "Si", "Si", "Si", "Si", "Ru", "Ru", "Ru", "Ru", "Ru", "Ru", "Ru", "Ru", "Si", "Si", "Si", "Si", "Ru", "Ru", "Ru", "Ru", "Ru", "Ru", "Ru", "Ru", "Si", "Si", "Si", "Si", "Ru", "Ru", "Ru", "Ru", "Ru", "Ru", "Ru", "Ru", "Si", "Si", "Si", "Si", "Ru", "Ru", "Ru", "Ru", "Ru", "Ru", "Ru", "Ru", "Si", "Si", "Si", "Si", "Ru", "Ru", "Ru", "Ru", "Ru", "Ru", "Ru", "Ru", "Si", "Si", "Si", "Si"], "cartesian_positions_angstrom": [[-4.282, 6.384, -18.805], [-1.752, 9.959, -18.778], [0.339, 3.734, -18.729], [2.276, 6.464, -18.683], [-6.132, 8.342, -18.365], [-1.888, 5.153, -18.282], [0.202, 8.089, -18.282], [-4.208, 11.03, -18.381], [-3.946, 4.237, -17.695], [0.292, 1.224, -17.652], [2.359, 4.37, -17.299], [-1.577, 7.15, -17.012], [-6.386, 5.983, -16.978], [-1.63, 2.622, -17.028], [-3.463, 8.493, -17.316], [0.388, 5.66, -16.583], [-3.662, 5.99, -16.153], [3.365, 6.121, -16.103], [-1.103, 9.48, -16.124], [1.051, 2.815, -16.093], [0.798, 7.864, -15.968], [-5.381, 7.89, -16.078], [-3.44, 10.482, -16.087], [-1.719, 4.664, -15.904], [-2.701, 7.985, -14.73], [-1.168, 2.147, -14.543], [0.196, 4.666, -14.101], [-4.238, 4.511, -14.042], [-6.313, 8.876, -13.921], [-4.628, 10.897, -13.807], [-2.239, 7.598, -12.077], [-2.114, 1.68, -12.009], [-4.369, 6.006, -11.846], [0.051, 6.281, -11.861], [-6.463, 7.597, -11.702], [-0.039, 0.117, -11.619], [-2.175, 9.106, -9.809], [0.024, 4.659, -9.768], [-2.128, 3.114, -9.761], [-4.347, 4.524, -9.704], [-4.308, 10.672, -9.64], [2.158, 3.108, -9.631], [-2.148, 1.555, -7.607], [-2.176, 7.632, -7.605], [-4.33, 6.096, -7.558], [0.008, 6.138, -7.548], [-6.486, 7.639, -7.539], [-8.647, 6.133, -7.515], [-4.324, 4.586, -5.405], [-4.324, 10.701, -5.405], [0.0, 4.586, -5.405], [-2.162, 9.172, -5.405], [-6.486, 9.172, -5.405], [-2.162, 3.057, -5.405], [-2.162, 7.643, -3.243], [-6.486, 7.643, -3.243], [-2.162, 1.529, -3.243], [-4.324, 6.115, -3.243], [-8.647, 6.115, -3.243], [0.0, 6.115, -3.243], [-4.324, 4.586, -1.081], [-4.324, 10.701, -1.081], [0.0, 4.586, -1.081], [-2.162, 9.172, -1.081], [-6.486, 9.172, -1.081], [-2.162, 3.057, -1.081], [-2.162, 7.643, 1.081], [-6.486, 7.643, 1.081], [-2.162, 1.529, 1.081], [-4.324, 6.115, 1.081], [-8.647, 6.115, 1.081], [0.0, 6.115, 1.081], [-4.324, 4.586, 3.243], [-4.324, 10.701, 3.243], [0.0, 4.586, 3.243], [-2.162, 9.172, 3.243], [-6.486, 9.172, 3.243], [-2.162, 3.057, 3.243], [-2.162, 7.643, 5.405], [-6.486, 7.643, 5.405], [-2.162, 1.529, 5.405], [-4.324, 6.115, 5.405], [-8.647, 6.115, 5.405], [0.0, 6.115, 5.405], [-2.146, 9.196, 7.519], [-4.32, 4.599, 7.567], [-6.477, 9.185, 7.562], [-2.181, 3.043, 7.553], [-0.014, 4.561, 7.584], [-4.312, 10.722, 7.592], [-2.155, 7.628, 9.634], [2.129, 7.568, 9.696], [-4.334, 6.122, 9.727], [-8.588, 6.177, 9.733], [-0.049, 6.057, 9.762], [-6.457, 7.715, 9.781], [-2.312, 3.236, 11.572], [-1.983, 9.26, 11.662], [-6.427, 9.236, 11.952], [-4.223, 10.745, 11.918], [-4.348, 4.789, 11.97], [-0.05, 4.511, 12.011], [-2.075, 7.539, 13.701], [1.618, 7.816, 14.049], [-6.515, 8.194, 14.474], [-3.401, 11.16, 14.38], [-1.168, 4.979, 14.465], [-4.665, 4.978, 15.479], [-0.189, 2.533, 15.912], [1.349, 5.162, 15.922], [-0.25, 7.1, 15.722], [-3.136, 8.7, 15.715], [-5.228, 10.073, 15.94], [-2.841, 3.578, 15.839], [2.439, 7.144, 16.457], [-4.823, 7.199, 16.462], [-2.378, 10.745, 16.588], [-0.557, 4.56, 17.058], [-2.484, 5.88, 16.836], [-4.333, 11.938, 17.301], [-6.396, 8.693, 17.524], [-0.137, 8.848, 17.304], [-2.232, 7.99, 17.817], [-4.344, 4.943, 18.012], [0.1, 1.942, 18.164], [2.131, 4.91, 18.202], [0.239, 6.757, 18.401], [-4.227, 9.653, 18.476], [-2.338, 3.092, 18.464], [-6.542, 6.345, 18.653], [-4.44, 7.322, 18.985], [-0.096, 4.253, 19.367], [-2.218, 10.304, 19.667], [2.214, 7.186, 19.582], [-2.067, 5.688, 19.378], [2.052, 2.77, 19.915], [-0.31, 8.94, 19.841], [4.123, 5.83, 19.88], [-2.922, 8.18, 20.584], [1.463, 5.335, 20.762], [-4.721, 5.554, 20.64], [-0.583, 2.396, 20.763], [-0.82, 6.98, 21.083], [-5.087, 10.08, 21.2], [-2.885, 3.98, 20.992], [-7.265, 7.038, 21.179], [-5.152, 7.815, 22.039], [-0.866, 4.782, 21.967], [-2.954, 10.871, 21.938], [1.312, 7.836, 21.926], [-2.987, 6.308, 22.557], [1.335, 3.261, 22.532], [-0.827, 9.349, 22.411], [3.483, 6.29, 22.472], [-2.926, 8.564, 23.248], [1.352, 5.526, 23.287], [-5.121, 5.498, 23.216], [-0.785, 2.443, 23.27], [-0.614, 6.966, 23.706], [-4.91, 10.005, 23.701], [-2.837, 3.839, 23.66], [-7.164, 6.9, 23.716], [-4.525, 7.372, 24.596], [-0.23, 4.323, 24.6], [-2.331, 10.431, 24.578], [1.982, 7.392, 24.594], [-2.204, 5.734, 24.988], [-6.543, 8.799, 24.986], [-0.062, 8.821, 25.047], [-4.392, 11.884, 25.062], [-2.176, 7.99, 25.811], [2.14, 4.936, 25.771], [-4.328, 4.978, 25.792], [0.002, 1.917, 25.901], [0.007, 6.482, 26.339], [-4.344, 9.554, 26.295], [-2.189, 3.433, 26.335], [-6.5, 6.484, 26.315], [-4.397, 7.311, 27.131], [-0.075, 4.206, 27.165], [-2.241, 10.336, 27.114], [2.132, 7.294, 27.156], [-2.338, 5.874, 27.551], [2.021, 2.787, 27.588], [-0.225, 8.898, 27.554], [4.139, 5.811, 27.592], [-2.93, 8.544, 28.482], [1.661, 5.292, 28.354], [-4.935, 5.386, 28.335], [-0.818, 2.473, 28.661], [-1.058, 7.23, 29.037], [-4.993, 10.006, 29.023], [-2.86, 3.916, 28.847], [-7.371, 7.105, 28.854]]}, "structure_relaxed_in_r2scan": {"lattice_angstrom": [[4.324, 6.115, 0.0], [-8.647, 6.115, 0.0], [1.093, -4.916, 48.484]], "species": ["Ru", "Ru", "Ru", "Ru", "Ru", "Ru", "Ru", "Ru", "Si", "Si", "Si", "Si", "Ru", "Ru", "Ru", "Ru", "Ru", "Ru", "Ru", "Ru", "Si", "Si", "Si", "Si", "Zn", "Zn", "Te", "Te", "Zn", "Te", "Te", "Te", "Zn", "Zn", "Te", "Zn", "Zn", "Te", "Zn", "Te", "Te", "Zn", "Te", "Te", "Zn", "Zn", "Te", "Zn", "Te", "Te", "Te", "Zn", "Zn", "Zn", "Te", "Te", "Te", "Zn", "Zn", "Zn", "Te", "Te", "Te", "Zn", "Zn", "Zn", "Te", "Te", "Te", "Zn", "Zn", "Zn", "Te", "Te", "Te", "Zn", "Zn", "Zn", "Te", "Te", "Te", "Zn", "Zn", "Zn", "Zn", "Te", "Zn", "Zn", "Te", "Te", "Te", "Te", "Zn", "Zn", "Zn", "Te", "Zn", "Zn", "Zn", "Te", "Te", "Te", "Te", "Te", "Te", "Zn", "Zn", "Si", "Si", "Si", "Ru", "Si", "Ru", "Ru", "Ru", "Ru", "Ru", "Ru", "Si", "Si", "Si", "Si", "Ru", "Ru", "Ru", "Ru", "Ru", "Ru", "Ru", "Ru", "Si", "Si", "Si", "Si", "Ru", "Ru", "Ru", "Ru", "Ru", "Ru", "Ru", "Ru", "Si", "Si", "Si", "Si", "Ru", "Ru", "Ru", "Ru", "Ru", "Ru", "Ru", "Ru", "Si", "Si", "Si", "Si", "Ru", "Ru", "Ru", "Ru", "Ru", "Ru", "Ru", "Ru", "Si", "Si", "Si", "Si", "Ru", "Ru", "Ru", "Ru", "Ru", "Ru", "Ru", "Ru", "Si", "Si", "Si", "Si", "Ru", "Ru", "Ru", "Ru", "Ru", "Ru", "Ru", "Ru", "Si", "Si", "Si", "Si"], "cartesian_positions_angstrom": [[-4.242, 6.435, -18.904], [-1.8, 9.892, -18.873], [0.344, 3.725, -18.786], [2.275, 6.43, -18.754], [-6.14, 8.329, -18.391], [-1.942, 5.106, -18.295], [0.243, 8.148, -18.301], [-4.203, 11.016, -18.368], [-4.09, 4.334, -17.755], [0.313, 1.18, -17.639], [2.344, 4.352, -17.282], [-1.577, 7.147, -17.097], [-6.311, 5.924, -17.008], [-1.593, 2.599, -17.08], [-3.482, 8.5, -17.261], [0.404, 5.666, -16.653], [-3.659, 5.956, -16.146], [3.343, 6.119, -16.099], [-1.078, 9.47, -16.126], [1.032, 2.788, -16.061], [0.834, 7.857, -16.015], [-5.422, 7.895, -16.099], [-3.458, 10.508, -16.079], [-1.684, 4.643, -15.971], [-2.575, 7.881, -14.733], [-1.138, 2.08, -14.553], [0.189, 4.669, -14.155], [-4.26, 4.506, -14.011], [-6.259, 8.929, -13.926], [-4.568, 10.903, -13.775], [-2.253, 7.583, -12.053], [-2.131, 1.696, -11.998], [-4.413, 6.026, -11.86], [0.042, 6.288, -11.85], [-6.497, 7.626, -11.714], [-0.076, 0.147, -11.603], [-2.175, 9.109, -9.821], [0.02, 4.655, -9.761], [-2.136, 3.117, -9.761], [-4.353, 4.534, -9.702], [-4.307, 10.68, -9.638], [2.159, 3.111, -9.644], [-2.15, 1.557, -7.597], [-2.177, 7.637, -7.598], [-4.334, 6.101, -7.568], [0.004, 6.139, -7.56], [-6.488, 7.645, -7.535], [-8.649, 6.134, -7.524], [-4.324, 4.586, -5.405], [-4.324, 10.701, -5.405], [0.0, 4.586, -5.405], [-2.162, 9.172, -5.405], [-6.486, 9.172, -5.405], [-2.162, 3.057, -5.405], [-2.162, 7.643, -3.243], [-6.486, 7.643, -3.243], [-2.162, 1.529, -3.243], [-4.324, 6.115, -3.243], [-8.647, 6.115, -3.243], [0.0, 6.115, -3.243], [-4.324, 4.586, -1.081], [-4.324, 10.701, -1.081], [0.0, 4.586, -1.081], [-2.162, 9.172, -1.081], [-6.486, 9.172, -1.081], [-2.162, 3.057, -1.081], [-2.162, 7.643, 1.081], [-6.486, 7.643, 1.081], [-2.162, 1.529, 1.081], [-4.324, 6.115, 1.081], [-8.647, 6.115, 1.081], [0.0, 6.115, 1.081], [-4.324, 4.586, 3.243], [-4.324, 10.701, 3.243], [0.0, 4.586, 3.243], [-2.162, 9.172, 3.243], [-6.486, 9.172, 3.243], [-2.162, 3.057, 3.243], [-2.162, 7.643, 5.405], [-6.486, 7.643, 5.405], [-2.162, 1.529, 5.405], [-4.324, 6.115, 5.405], [-8.647, 6.115, 5.405], [0.0, 6.115, 5.405], [-2.146, 9.202, 7.524], [-4.317, 4.606, 7.556], [-6.471, 9.196, 7.568], [-2.177, 3.05, 7.556], [-0.009, 4.574, 7.582], [-4.306, 10.738, 7.592], [-2.154, 7.653, 9.639], [2.133, 7.573, 9.687], [-4.333, 6.129, 9.725], [-8.566, 6.188, 9.751], [-0.058, 6.076, 9.774], [-6.444, 7.737, 9.778], [-2.298, 3.302, 11.497], [-1.978, 9.303, 11.666], [-6.415, 9.273, 11.958], [-4.21, 10.777, 11.923], [-4.33, 4.818, 11.957], [-0.052, 4.54, 11.995], [-2.032, 7.578, 13.703], [1.642, 7.836, 14.058], [-6.48, 8.214, 14.473], [-3.495, 11.155, 14.442], [-1.193, 4.986, 14.468], [-4.673, 5.019, 15.535], [-0.13, 2.509, 15.944], [1.35, 5.137, 15.955], [-0.209, 7.074, 15.74], [-3.144, 8.709, 15.686], [-5.237, 10.062, 16.001], [-2.866, 3.577, 15.854], [2.488, 7.118, 16.423], [-4.781, 7.212, 16.495], [-2.373, 10.725, 16.638], [-0.546, 4.52, 17.079], [-2.479, 5.849, 16.854], [-4.338, 11.914, 17.339], [-6.376, 8.649, 17.566], [-0.186, 8.853, 17.291], [-2.235, 7.965, 17.79], [-4.334, 4.912, 18.036], [0.087, 1.935, 18.21], [2.115, 4.906, 18.238], [0.235, 6.762, 18.386], [-4.231, 9.626, 18.535], [-2.349, 3.044, 18.424], [-6.55, 6.331, 18.694], [-4.423, 7.293, 18.97], [-0.116, 4.248, 19.41], [-2.188, 10.282, 19.662], [2.182, 7.184, 19.628], [-2.055, 5.659, 19.358], [2.025, 2.77, 19.94], [-0.285, 8.932, 19.87], [4.101, 5.833, 19.889], [-2.874, 8.101, 20.594], [1.482, 5.298, 20.792], [-4.636, 5.555, 20.641], [-0.582, 2.378, 20.786], [-0.793, 6.947, 21.105], [-5.054, 10.048, 21.179], [-2.848, 3.956, 21.018], [-7.297, 7.039, 21.207], [-5.178, 7.81, 22.052], [-0.899, 4.797, 21.979], [-2.95, 10.872, 21.925], [1.299, 7.832, 21.936], [-3.029, 6.297, 22.634], [1.312, 3.256, 22.548], [-0.826, 9.359, 22.418], [3.465, 6.288, 22.493], [-2.903, 8.551, 23.219], [1.36, 5.512, 23.294], [-5.122, 5.468, 23.251], [-0.758, 2.395, 23.353], [-0.617, 6.948, 23.71], [-4.904, 9.957, 23.684], [-2.786, 3.807, 23.67], [-7.126, 6.889, 23.719], [-4.557, 7.404, 24.598], [-0.217, 4.329, 24.603], [-2.355, 10.41, 24.579], [1.917, 7.392, 24.614], [-2.191, 5.717, 25.006], [-6.58, 8.818, 24.985], [-0.152, 8.881, 24.965], [-4.398, 11.869, 25.007], [-2.179, 7.958, 25.804], [2.168, 4.933, 25.758], [-4.304, 4.974, 25.778], [0.005, 1.866, 25.855], [0.009, 6.462, 26.356], [-4.341, 9.552, 26.28], [-2.179, 3.418, 26.302], [-6.488, 6.454, 26.319], [-4.483, 7.37, 27.166], [-0.105, 4.21, 27.15], [-2.289, 10.365, 27.137], [2.101, 7.312, 27.138], [-2.393, 5.881, 27.537], [1.955, 2.773, 27.559], [-0.264, 8.923, 27.498], [4.127, 5.841, 27.576], [-2.931, 8.544, 28.465], [1.678, 5.28, 28.308], [-4.886, 5.356, 28.303], [-0.797, 2.445, 28.619], [-1.072, 7.227, 29.015], [-5.006, 9.986, 28.966], [-2.85, 3.889, 28.83], [-7.456, 7.147, 28.943]]}}], "notes_on_the_results": {"notes": ["the search could add or remove atoms at the chemical potentials given, as if from a reservoir, and the interface energy includes what that gained; had the two crystals been their only source, with pure elements left over, the same cells would give 1.60 J/m², or less if those elements reacted in turn", "the calculated gap is 0.2 to 0.4 eV narrower than the measured one"]}, "run_times": ["structure search with the learned potential PET-MAD, 2 runs (161 to 194 atoms): 1,335 to 1,436 s each on 16 vCPUs (AMD EPYC).", "r²SCAN relaxation in our DFT code, 2 runs (161 to 194 atoms): 817 to 857 s each on 16 vCPUs (AMD EPYC).", "r²SCAN single point in our DFT code (161 atoms): 448 s on 60 vCPUs (AMD EPYC).", "r²SCAN single point in our DFT code (194 atoms): 317 s on 60 vCPUs (Intel Xeon)."]}